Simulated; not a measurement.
{"formula": "KBaVF6", "space_group": "P3m1", "property": "relaxed structure and formation energy", "method": {"name": "r²SCAN+U (U = 1 eV on V)", "program": "dft", "known_error": "On oxides and halides with a U in our tests, it missed measured formation enthalpies by 0.03 eV per atom and volumes by 1% on average. Its competing phases and elements may have used any of our builds. Put on one zero, their energies agreed within 0.13 meV per atom in nine of ten, but about one magnetic run in fifty ended in another state."}, "notes": ["A learned potential took the relaxation's first steps, and DFT finished it. No distortion of lower symmetry was looked for, except any that an order of spins or orbitals brings, so the crystal may be unstable against one.", "The hull is built from a list of measured and predicted phases of these elements, in the same method. Most of those were relaxed by a learned potential and then loosely by DFT, which in a few left the potential's cell as it was.", "The energies of the metals with a U, and of O₂, F₂ and Cl₂, each have a shift that is fitted to measured formation enthalpies.", "In our tests on fluorides of Cr and Co, the method favoured the metal's higher valence by about 0.2 eV per metal atom, which bears on the energy above the hull.", "A label such as F1 counts that element's sites, in the structure's order.", "The formation energy is relative to bcc K, bcc Ba, V's fitted energy and F₂'s fitted energy.", "Our list of phases has no other structure of this formula, so none was compared.", "In our tests on five chlorides and bromides, the gap in r²SCAN with a U was up to 1.5 eV too narrow. We have tested no fluoride, whose gap may be several eV too narrow.", "r²SCAN+U can choose the wrong magnetic order, or give one to a crystal that really has none."], "caution": "Some of these results are doubtful; see the notes after them.", "structure": {"cell": {"a": 5.725, "c": 4.534}, "sites": [["K", "1a", 0, 0, 0], ["Ba", "1b", "1/3", "2/3", 0.4419], ["V", "1c", "2/3", "1/3", 0.7357], ["F", "3d", 0.4985, 0.5015, 0.9564], ["F", "3d", 0.8291, 0.1709, 0.4962]], "relaxed_in": "r²SCAN+U (U = 1 eV on V)", "before_relaxation": {"source": "a calculated one from the Alexandria database", "space_group": "P3m1", "cell": {"a": 5.839, "c": 4.624}, "sites": [["K", "1a", 0, 0, 0], ["Ba", "1b", "1/3", "2/3", 0.4402], ["V", "1c", "2/3", "1/3", 0.7364], ["F", "3d", 0.4982, 0.5018, 0.9559], ["F", "3d", 0.8287, 0.1713, 0.4969]]}}, "values": {"formation_energy_eV_per_atom": -3.575, "energy_above_hull_meV_per_atom": 0, "band_gap_eV": 1.85, "gap_is_direct": false, "least_direct_gap_eV": 1.88, "density_g_per_cm3": 4.4, "volume_Å3_per_atom": 14.3, "magnetic_order": "ferromagnetic", "kind_of_order_is_decided_in_this_method": false, "net_moment_μB_per_formula_unit": 2.0, "dimensions_of_bonding": 3, "is_polar": true, "nearest_neighbours_Å": {"V–F": 1.94, "Ba–F": 2.74, "K–F": 2.82}, "neighbours": {"K": "12 F (3 at 2.82, 3 at 2.84 and 6 at 2.87 Å) [KF₁₂ anticuboctahedron]", "Ba": "12 F (3 at 2.74, 3 at 2.85 and 6 at 2.87 Å) [BaF₁₂ anticuboctahedron]", "V": "6 F at 1.94 Å [VF₆ octahedron, angles 86 to 96°]", "F1": "1 V at 1.94 Å, 2 Ba at 2.74 and 2.85 Å and 2 K at 2.87 Å", "F2": "1 V at 1.94 Å, 2 K at 2.82 and 2.84 Å and 2 Ba at 2.87 Å"}, "shortest_distances_of_other_pairs_Å": {"K–V": 3.52, "Ba–V": 3.56, "K–Ba": 3.87}, "lowest_mixture_of_other_formulas": [{"formula": "K5V3F14", "space_group": "P4/mnc", "share_of_atoms": 0.489, "formation_energy_eV_per_atom": -3.207, "structure_is_from": "the Materials Project"}, {"formula": "BaVF5", "space_group": "P2_12_12_1", "share_of_atoms": 0.311, "formation_energy_eV_per_atom": -3.684, "structure_is_by_analogy": true}, {"formula": "BaF2", "space_group": "Fm-3m", "share_of_atoms": 0.2, "formation_energy_eV_per_atom": -4.197, "structure_is_from": "the Materials Project"}], "energy_above_that_mixture_meV_per_atom": -21}, "notes_on_the_results": {"notes": ["Another state ties with parallel spins, which are shown by convention.", "The lowest orders that were compared lie within 1 meV per magnetic atom of each other, so in this method the crystal would order only below about 10 K, if at all, unless other pairs of spins couple more strongly.", "Through its 12 F, Ba shares faces with 2 Ba and 3 V, and corners with 6 Ba and 3 V. Through its 6 F, V shares faces with 3 Ba, and corners with 3 Ba. That count leaves out K.", "The relaxed crystal is itself among the listed phases, one from Alexandria.", "The magnetic order is undecided, since the lowest states are too close to rank with confidence.", "Occupations of the d shells' natural orbitals, out of 1 for each spin, with U = 1 eV on V: V, majority 0.99 × 2, 0.20 × 2, 0.11 and minority 0.18 × 2, 0.09, 0.08 × 2.", "The electrons with a U may settle in several states, and this is the lowest that a search found in this cell.", "The band gap is indirect, from M to Γ. Both edges of the gap belong to the majority spin. The least direct gap within one spin lies at M."]}, "run_times": {"relaxation_and_ground_state": ["The learned potential PET-OMat, first guess at the structure, which DFT may not use (9 atoms): 7 s on 4 vCPUs (Intel Xeon).", "r²SCAN+U single point, 11 runs: from 4 s (9 atoms, 80 k-points, light settings) to 18 s (18 atoms, 40 k-points, spin-polarised, light settings) on 4 vCPUs (AMD EPYC), summing to 1.9 min.", "r²SCAN+U single point (18 atoms, 192 k-points, spin-polarised): 42 s on 16 vCPUs (Intel Xeon).", "r²SCAN+U search for the lowest filling of the orbitals, 2 runs (9 atoms, 36 k-points, spin-polarised, light settings): 9 to 24 s each on 4 vCPUs (AMD EPYC).", "r²SCAN+U relaxation (9 atoms, 80 k-points, spin-polarised, 6 steps): 20 s on 4 vCPUs (AMD EPYC).", "r²SCAN+U single point with band energies (9 atoms, 384 k-points, bands at 88 k-points, spin-polarised): 12 s on 16 vCPUs (AMD EPYC).", "r²SCAN+U single point with band energies, 2 runs (9 atoms, 384 k-points, spin-polarised): 27 s (bands at 27 k-points) and 34 s (bands at 30 k-points) on 4 vCPUs (AMD EPYC).", "Together these used 30 vCPU-minutes."]}}